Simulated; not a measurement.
{"formula": "K3Cu2PuCl9", "space_group": "C2/m", "property": "electric field gradients and quadrupole couplings", "method": {"name": "r²SCAN+U+rVV10 (U = 3 eV on Cu)", "program": "dft", "known_error": "In our tests on 74 crystals, none a known magnet or with a U, 83 quadrupole couplings lay typically 10% from the measured ones, but small ones can be far off, and in four salts with nearly degenerate d orbitals Fe's Mössbauer splittings were mostly 1.6 to 3 times too large."}, "notes": ["The gradients are for atoms at rest. Vzz is the tensor's principal value of largest size. A coupling is the size of eQVzz/h, for the isotope's tabulated quadrupole moment Q (Stone, IAEA, INDC(NDS)-0833, 2021). A site's number counts its element's sites in the structure's order.", "Spin–orbit coupling is left out, which can move the gradients at and beside Pu. In our tests it moved some heavy elements' by next to nothing, and Bi's in Bi₂Se₃ by over half.", "The gradients are those of the magnetic state, whose order, uneven filling of the orbitals or slight distortion can give a site a gradient or an asymmetry that the structure's symmetry forbids. Where it makes a site's atoms differ, the largest is given. An NQR line leaves out the hyperfine field of that order, which would split it.", "The remaining notes are on the crystal's structure and ground state.", "A partly filled 5f shell has several states in r²SCAN, and a calculation can end in one that is up to 0.1 eV per atom above the lowest, with another gap and another ranking of the magnetic orders. An order of the 5f electrons can distort a crystal far more here than it really does: in our tests it strained a cubic one by 3.5%.", "r²SCAN puts the filled 5f levels of plutonium too high and the empty ones too low, which can close a gap, and then makes its magnetic order unreliable.", "r²SCAN+U+rVV10 can choose the wrong magnetic order, or give one to a crystal that really has none."], "caution": "Some of these results are doubtful; see the notes after them.", "structure": {"cell": {"a": 12.559, "b": 6.881, "c": 8.982, "beta": 93.04}, "sites": [["K", "2a", 0, 0, 0], ["K", "4i", 0.3301, 0, 0.7227], ["Cu", "4i", 0.3376, 0, 0.1391], ["Pu", "2c", 0, 0, 0.5], ["Cl", "2b", 0, 0.5, 0], ["Cl", "4e", 0.25, 0.25, 0], ["Cl", "4i", 0.1431, 0, 0.2979], ["Cl", "8j", 0.107, 0.2627, 0.6625]], "relaxed_in": "r²SCAN+U+rVV10 (U = 3 eV on Cu)", "starting_structure": "a calculated one from the Alexandria database"}, "values": {"sites": {"K1": {"Vzz_1e21_V_per_m2": -1.37, "asymmetry": 0.75, "isotope": "39K", "quadrupole_coupling_size_MHz": 1.99, "highest_NQR_line_MHz": 1.09}, "K2": {"Vzz_1e21_V_per_m2": 0.35, "asymmetry": 0.54, "isotope": "39K", "quadrupole_coupling_size_MHz": 0.51, "highest_NQR_line_MHz": 0.267}, "Cu": {"Vzz_1e21_V_per_m2": -4.4, "asymmetry": 0.06, "Vzz_axis": "towards a neighbouring Cl", "isotope": "63Cu", "quadrupole_coupling_size_MHz": 23.4, "highest_NQR_line_MHz": 11.7}, "Pu": {"Vzz_1e21_V_per_m2": null}, "Cl1": {"Vzz_1e21_V_per_m2": 8.99, "asymmetry": 0.0, "isotope": "35Cl", "quadrupole_coupling_size_MHz": 17.8, "highest_NQR_line_MHz": 8.88}, "Cl2": {"Vzz_1e21_V_per_m2": 14.2, "asymmetry": 0.05, "isotope": "35Cl", "quadrupole_coupling_size_MHz": 28.1, "highest_NQR_line_MHz": 14.0}, "Cl3": {"Vzz_1e21_V_per_m2": 3.96, "asymmetry": 0.32, "isotope": "35Cl", "quadrupole_coupling_size_MHz": 7.81, "highest_NQR_line_MHz": 3.98}, "Cl4": {"Vzz_1e21_V_per_m2": 6.91, "asymmetry": 0.22, "isotope": "35Cl", "quadrupole_coupling_size_MHz": 13.6, "highest_NQR_line_MHz": 6.88}}}, "ground_state": {"method": "r²SCAN+U+rVV10", "program": "dft", "energy_above_hull_meV_per_atom": 59, "magnetic_order": "ferromagnetic", "kind_of_order_is_decided_in_this_method": false}, "notes_on_the_results": {"notes": ["In 10²¹ V/m², Vzz comes out as +9.68 (asymmetry 0.88) at Pu. That isn't given as a value, since the f shell may be partly filled, and this calculation can't be relied on for which of its orbitals are filled.", "By Löwdin's projections, Cu's d orbitals hold 9.77 electrons, and dxy + dx²−y² − (dxz + dyz)/2 − dz² is −0.16, with z along the axis of Vzz. These counts move charge from anions to cations, so they compare only between sites with like neighbours, and to about 0.03 electron. A positive imbalance makes Vzz more positive, but uneven p orbitals, which aren't counted, often outweigh it.", "At K1, K2, Cl1, Cl2, Cl3 and Cl4, a coarser mesh of k-points may change the gradient by up to a quarter, or by 0.04 × 10²¹ V/m² where it is small.", "Where the asymmetry is near 1, Vzz's sign and axis say little.", "The remaining notes are on the crystal's structure and ground state.", "The crystal's relaxation began in space group P-3m1 with 15 atoms in the primitive cell, and didn't keep that symmetry.", "The ground state's moments on plutonium are the spins alone, without the orbital moments that spin–orbit coupling brings. The real moments on plutonium, and their order, may be quite different, or they may vanish.", "The magnetic order is undecided, since the lowest states are too close to rank with confidence.", "The crystal comes out as a metal with its U, which suits insulators: a U favours moments, and an order of charges or orbitals that would open a gap can be missed.", "Spin–orbit coupling takes the ground state's density of states at the Fermi level from 0.29 to 0.37 per eV per atom."]}, "run_times": {"this_property": ["r²SCAN+U+rVV10 single point with electric field gradients, 2 runs (30 atoms, spin-polarised): 4.5 min (72 k-points) and 6.5 min (135 k-points) on 16 vCPUs (Intel Xeon).", "r²SCAN+U+rVV10 single point (30 atoms, 144 k-points, spin-polarised): 6.2 min on 16 vCPUs (Intel Xeon).", "Together these used 4.6 vCPU-hours."]}}